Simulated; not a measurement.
{"formula": "ZrNiAs", "space_group": "Pnma", "property": "Bader charges", "method": {"name": "r²SCAN, with Bader's analysis of the density", "program": "our DFT code", "known_error": "In our tests on over 100 crystals, our DFT code's and VASP's mean charges of an element differed by 0.01 e in the median, and by about 0.3 e at most, in perchlorates, where our DFT code's match a calculation with all the electrons."}, "notes": ["A Bader charge is not an oxidation state: in a salt it's usually smaller, and in an alloy it also counts how the atoms share the space.", "Our own script averages the atoms' charges, and gives any maximum of the density on a bond between two like atoms of a non-metal or metalloid to those atoms.", "Electrons between the atoms, as in an electride, count as an atom's unless the density has a maximum there."], "structure": {"cell": {"a": 6.497, "b": 3.879, "c": 7.29}, "sites": [["Zr", "4c", 0.0117, 0.25, 0.1877], ["Ni", "4c", 0.1655, 0.25, 0.575], ["As", "4c", 0.284, 0.25, 0.8955]], "relaxed_in": "r²SCAN", "starting_structure": "a calculated one from the Materials Project"}, "values": {"mean_charges_e": {"Zr": 1.49, "Ni": -0.34, "As": -1.15}, "mean_basin_volumes_Å3": {"Zr": 14.1, "Ni": 13.0, "As": 18.9}}, "ground_state": {"method": "r²SCAN", "program": "our DFT code", "energy_above_hull_meV_per_atom": 2, "magnetic_order": "none"}, "run_times": {"this_property": ["Our DFT code, r²SCAN single point with Bader charges (12 atoms, 500 k-points): 19 s on 16 vCPUs (AMD EPYC)."]}}